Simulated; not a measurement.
{"material": "amorphous Mg₂Y₂O₅ on monolayer WSe₂", "family": "amorphous insulators on monolayer channels", "design": {"channel": "WSe2", "host": "Mg", "guest": "Y", "share": 0.5, "nitrogen": 0}, "what": "one periodic stack of amorphous Mg₂Y₂O₅ and monolayer WSe₂, with two interfaces", "formula": "Mg30W12Y30H8O79Se24", "method": "A stack is periodic, with one perfect trigonal prismatic sheet of 12 formula units between the two faces of a film of the insulator. The film was melted and quenched alone by the learned potential PET-MAD, with every mass set to 25 u, and four hydrogens on each face, which extra anions balance (two H₂O in an oxide). Restraints kept it within 21 Å, the anions apart, and each hydrogen on an anion near its face. That potential, with D3's dispersion, laid the sheet on the film and set the stack's height. Then r²SCAN+rVV10 relaxed its atoms for up to about eight steps at Γ, and r²SCAN at one other k-point lined up the sheet and the film's middle by the potentials at their atoms. The insulator's edges are medians over 6 cells of the glass alone, which PET-MAD quenched and r²SCAN relaxed. They are from PBE0 with 1/ε∞ of exact exchange, in one snapshot of PET-MAD's zero-point and 300 K vibrations. The sheet is cut from the 2H crystal, as r²SCAN+rVV10 relaxes that. Its edges are the free sheet's in HSE06, each moved as spin–orbit coupling moves r²SCAN's. The code is our DFT code, but for the crystal, the spin–orbit shifts and the glass's ε∞, which are VASP's.", "check_against_measurements": {"summary": "This method failed its check, against 20 barriers for holes by photoemission on MoS₂ and WS₂ of one or more layers. A change of insulator was 1.31 eV off (root mean square), where 0.5 was allowed and predicting no change gives 1.28. The values were 1.0 eV off, and the worst, one each of TiO₂ and ZnO, 2.5 eV. Three changes of channel on silica were 0.95 eV off, against 0.57. Six conduction edges by internal photoemission were from 0.4 eV too low to 1.4 eV too high. These figures are from before hydrogen was tethered to the anions in the melt. The channel's gap, which the barrier for electrons subtracts, is unchecked, as are the density, the permittivity and the bonds.", "properties": {}}, "caveats": ["The barriers rest on the dipoles of the film's faces, which the potential and the assumed amount of hydrogen set, and the standard errors leave that out. The potential feels no long-range field, and nothing keeps a film unpolarised. So a stack's barriers are for the film's middle, between faces whose own can differ by 2 eV. An insulator that is grown on a sheet may meet it quite differently, and its screening of the sheet's gap isn't included.", "A stack has a gap if r²SCAN gives it over 0.3 eV at its one k-point. The others are averaged in, and the mean is unsound if they are the majority.", "By our own rule, a cell is partly crystallised if its cations' strongest Bragg peak is over half a perfect crystal's. Glassy ones have 0.15 to 0.4 of it, and some lie between.", "The hybrid's gaps of these glasses can miss those of real films by about 2 eV either way. Silica's is 9.9 eV against a measured 8.9 (Afanas'ev and Stesmans, 2000).", "The quick quench leaves defects in some films, such as molecules of water, or silicon with under four anions."], "this_stack": {"electron_barrier_ev": 2.658, "hole_barrier_ev": 1.246, "r2scan_gap_at_one_k_point_ev": 1.712}, "mean_of_all_stacks": {"electron_barrier_ev": 2.53, "hole_barrier_ev": 1.376, "percent_with_a_gap": 100.0}, "partly_crystallised": false, "strongest_bragg_peak_of_the_cations": 0.216, "closest_pair_across_without_hydrogen": {"atoms": "Se–O", "angstrom": 3.0}, "hydrogens_on_no_anion": 0, "oxygens_with_two_or_more_hydrogens": 0, "quench_ps": 14.7, "structure_from_learned_potential": {"lattice_angstrom": [[11.424, 0.0, 0.0], [-5.712, 9.894, 0.0], [0.0, 0.0, 26.668]], "sites_fractional": [["W", 0.1679, 0.6663, 0.0624], ["Se", 0.8355, 0.3319, 0.0003], ["Se", 0.8334, 0.331, 0.1243], ["W", 0.3345, 0.9978, 0.0613], ["Se", 0.0018, 0.664, 0.9989], ["Se", 0.0003, 0.6646, 0.1243], ["W", 0.1691, 0.1646, 0.0614], ["Se", 0.8354, 0.8308, 0.9985], ["Se", 0.8339, 0.8299, 0.1233], ["W", 0.3357, 0.496, 0.0618], ["Se", 0.0018, 0.1651, 0.9996], ["Se", 0.9996, 0.1622, 0.1231], ["W", 0.5004, 0.8299, 0.0612], ["Se", 0.1687, 0.4988, 0.0026], ["Se", 0.169, 0.4981, 0.1244], ["W", 0.5012, 0.3307, 0.0611], ["Se", 0.1682, 0.998, 0.9988], ["Se", 0.1676, 0.9973, 0.1237], ["W", 0.6687, 0.6631, 0.0604], ["Se", 0.3344, 0.3306, 0.9984], ["Se", 0.3353, 0.3301, 0.1242], ["W", 0.8338, 0.996, 0.061], ["Se", 0.5002, 0.6627, 0.9984], ["Se", 0.5025, 0.6622, 0.1224], ["W", 0.6673, 0.1639, 0.0617], ["Se", 0.3339, 0.8305, 0.9992], ["Se", 0.3354, 0.8322, 0.1241], ["W", 0.8346, 0.4986, 0.0617], ["Se", 0.5017, 0.1638, 0.9989], ["Se", 0.501, 0.1642, 0.1238], ["W", 0.0014, 0.8306, 0.0612], ["Se", 0.6684, 0.4963, 0.9983], ["Se", 0.6674, 0.4973, 0.1236], ["W", 0.0005, 0.3308, 0.0626], ["Se", 0.6668, 0.9963, 0.9994], ["Se", 0.6678, 0.9968, 0.1234], ["O", 0.9932, 0.8372, 0.7328], ["O", 0.6866, 0.0064, 0.6224], ["O", 0.1368, 0.2018, 0.2344], ["O", 0.2313, 0.496, 0.7721], ["O", 0.8657, 0.2908, 0.6001], ["O", 0.1721, 0.5686, 0.6024], ["O", 0.2848, 0.5176, 0.2897], ["O", 0.7015, 0.2946, 0.4023], ["Y", 0.6285, 0.3515, 0.6968], ["O", 0.2782, 0.8865, 0.6267], ["O", 0.0236, 0.5878, 0.3372], ["Mg", 0.5688, 0.3816, 0.8237], ["O", 0.6755, 0.3344, 0.3018], ["Y", 0.6956, 0.4548, 0.4457], ["Mg", 0.3953, 0.3491, 0.5327], ["O", 0.3183, 0.6745, 0.8624], ["Y", 0.9726, 0.5063, 0.6345], ["O", 0.9463, 0.1233, 0.6838], ["Mg", 0.9702, 0.2755, 0.8533], ["Y", 0.2933, 0.086, 0.5886], ["O", 0.7367, 0.8429, 0.72], ["Mg", 0.0357, 0.2512, 0.388], ["Mg", 0.023, 0.5571, 0.7478], ["Mg", 0.1423, 0.8607, 0.6796], ["O", 0.9836, 0.6518, 0.571], ["O", 0.8341, 0.9553, 0.28], ["Mg", 0.1143, 0.5792, 0.8459], ["O", 0.1365, 0.2054, 0.337], ["O", 0.5948, 0.4248, 0.5285], ["O", 0.8116, 0.4915, 0.7434], ["O", 0.0223, 0.7955, 0.2469], ["O", 0.3701, 0.8854, 0.4841], ["Mg", 0.142, 0.875, 0.781], ["Mg", 0.1937, 0.5585, 0.3428], ["Mg", 0.2354, 0.1759, 0.8445], ["Y", 0.6794, 0.3009, 0.5639], ["Mg", 0.6612, 0.494, 0.3105], ["O", 0.3579, 0.6216, 0.3987], ["Mg", 0.118, 0.1426, 0.49], ["O", 0.0104, 0.8802, 0.3423], ["O", 0.3847, 0.6052, 0.6769], ["Mg", 0.6605, 0.8031, 0.2602], ["O", 0.2491, 0.0228, 0.8285], ["Mg", 0.1228, 0.1893, 0.6461], ["Mg", 0.3655, 0.3287, 0.4093], ["O", 0.6353, 0.248, 0.8217], ["O", 0.9557, 0.3765, 0.7046], ["Y", 0.5715, 0.6406, 0.3716], ["O", 0.226, 0.2763, 0.7087], ["Y", 0.7809, 0.672, 0.7459], ["O", 0.4655, 0.4022, 0.3391], ["O", 0.1106, 0.6703, 0.6877], ["O", 0.5353, 0.9562, 0.8064], ["O", 0.3006, 0.7597, 0.3242], ["O", 0.063, 0.9926, 0.4401], ["Y", 0.3967, 0.8303, 0.3998], ["O", 0.4458, 0.192, 0.6545], ["O", 0.1894, 0.821, 0.4025], ["Mg", 0.9505, 0.5467, 0.5095], ["Mg", 0.1575, 0.0587, 0.367], ["O", 0.4629, 0.2874, 0.7563], ["Y", 0.5355, 0.935, 0.5357], ["Y", 0.6007, 0.784, 0.6474], ["Mg", 0.7767, 0.2205, 0.4545], ["Y", 0.3275, 0.5121, 0.6008], ["O", 0.6659, 0.1669, 0.7086], ["Mg", 0.8847, 0.8124, 0.2861], ["Mg", 0.8042, 0.3223, 0.7745], ["Mg", 0.9871, 0.1365, 0.2826], ["Mg", 0.6939, 0.5854, 0.6233], ["O", 0.4787, 0.8587, 0.7052], ["O", 0.8321, 0.1572, 0.7932], ["O", 0.9589, 0.0525, 0.5388], ["O", 0.8106, 0.7672, 0.4989], ["O", 0.9112, 0.6118, 0.4485], ["Mg", 0.6826, 0.1123, 0.8451], ["O", 0.8186, 0.7854, 0.6294], ["Mg", 0.402, 0.7133, 0.2819], ["O", 0.6115, 0.5415, 0.6935], ["O", 0.4282, 0.7816, 0.5947], ["Y", 0.9515, 0.8424, 0.5626], ["O", 0.2717, 0.293, 0.5972], ["Y", 0.4366, 0.0847, 0.7902], ["O", 0.7435, 0.4448, 0.6275], ["O", 0.8587, 0.1265, 0.419], ["Mg", 0.8335, 0.2058, 0.6659], ["Mg", 0.0651, 0.6181, 0.4162], ["Y", 0.9072, 0.7822, 0.4125], ["O", 0.5153, 0.4954, 0.4407], ["O", 0.5869, 0.8134, 0.4865], ["O", 0.9772, 0.4255, 0.8087], ["O", 0.1115, 0.436, 0.891], ["O", 0.5569, 0.021, 0.3708], ["O", 0.158, 0.7141, 0.7937], ["Y", 0.5136, 0.1785, 0.349], ["O", 0.1229, 0.2515, 0.8278], ["O", 0.1861, 0.2912, 0.4401], ["O", 0.1123, 0.0093, 0.6432], ["Y", 0.2964, 0.3435, 0.2876], ["O", 0.8968, 0.2142, 0.3214], ["O", 0.7367, 0.5874, 0.3763], ["Y", 0.0585, 0.2899, 0.75], ["Y", 0.2567, 0.9895, 0.4629], ["O", 0.7495, 0.8417, 0.3992], ["O", 0.2913, 0.9863, 0.7288], ["O", 0.5576, 0.6178, 0.5931], ["O", 0.3489, 0.1492, 0.4016], ["Y", 0.3084, 0.4669, 0.8475], ["Y", 0.7368, 0.9986, 0.3504], ["Y", 0.3696, 0.7311, 0.7764], ["O", 0.0653, 0.4379, 0.3974], ["O", 0.3581, 0.4989, 0.5211], ["Mg", 0.3119, 0.1627, 0.7072], ["O", 0.6801, 0.5804, 0.8173], ["O", 0.6954, 0.6612, 0.2804], ["Y", 0.8597, 0.3757, 0.3408], ["O", 0.5648, 0.7961, 0.324], ["O", 0.5115, 0.7976, 0.2246], ["O", 0.4002, 0.3446, 0.857], ["Y", 0.4089, 0.4765, 0.7298], ["Mg", 0.9233, 0.931, 0.6834], ["O", 0.2971, 0.1681, 0.5106], ["O", 0.7337, 0.0938, 0.5114], ["O", 0.8154, 0.1648, 0.8964], ["O", 0.2961, 0.0533, 0.3062], ["O", 0.1591, 0.9099, 0.5374], ["Mg", 0.8424, 0.1204, 0.5715], ["O", 0.1342, 0.6035, 0.4874], ["O", 0.5015, 0.0969, 0.5708], ["Y", 0.213, 0.7499, 0.5535], ["Y", 0.4922, 0.0189, 0.6521], ["O", 0.4783, 0.6184, 0.7947], ["Y", 0.687, 0.9923, 0.7453], ["Y", 0.5846, 0.6321, 0.5104], ["Y", 0.1407, 0.8013, 0.3157], ["O", 0.8005, 0.3696, 0.4976], ["Y", 0.8025, 0.9577, 0.4728], ["Mg", 0.2906, 0.7157, 0.6565], ["Y", 0.2337, 0.4958, 0.4589], ["H", 0.122, 0.1901, 0.1989], ["H", 0.4874, 0.7835, 0.1899], ["H", 0.0081, 0.7522, 0.2148], ["H", 0.277, 0.0556, 0.2712], ["H", 0.3682, 0.7456, 0.8861], ["H", 0.611, 0.6091, 0.8182], ["H", 0.8084, 0.1947, 0.9292], ["H", 0.1231, 0.4502, 0.9268]]}, "structure_after_r2scan": {"lattice_angstrom": [[11.424, 0.0, 0.0], [-5.712, 9.894, 0.0], [0.0, 0.0, 26.668]], "sites_fractional": [["W", 0.1647, 0.6608, 0.0659], ["Se", 0.8318, 0.3276, 0.003], ["Se", 0.8299, 0.3258, 0.1279], ["W", 0.3313, 0.9934, 0.0648], ["Se", 0.9984, 0.6597, 0.0026], ["Se", 0.9964, 0.6594, 0.1276], ["W", 0.1644, 0.1595, 0.0649], ["Se", 0.8318, 0.8259, 0.0014], ["Se", 0.8303, 0.8258, 0.1274], ["W", 0.3322, 0.4917, 0.0652], ["Se", 0.9981, 0.1603, 0.002], ["Se", 0.995, 0.1573, 0.1268], ["W", 0.4972, 0.825, 0.065], ["Se", 0.1653, 0.4942, 0.0051], ["Se", 0.1652, 0.4924, 0.1283], ["W", 0.4983, 0.3261, 0.0644], ["Se", 0.1645, 0.9932, 0.0021], ["Se", 0.1645, 0.9929, 0.1276], ["W", 0.6653, 0.6589, 0.0641], ["Se", 0.3308, 0.3256, 0.0019], ["Se", 0.3324, 0.3256, 0.1275], ["W", 0.8305, 0.9917, 0.064], ["Se", 0.4973, 0.6586, 0.0019], ["Se", 0.4991, 0.657, 0.1267], ["W", 0.6641, 0.1594, 0.0646], ["Se", 0.3305, 0.8256, 0.0025], ["Se", 0.3313, 0.8275, 0.1279], ["W", 0.8303, 0.4929, 0.0651], ["Se", 0.4977, 0.1592, 0.0017], ["Se", 0.4981, 0.1599, 0.1274], ["W", 0.9977, 0.8267, 0.0648], ["Se", 0.6649, 0.4922, 0.0015], ["Se", 0.6639, 0.4928, 0.1275], ["W", 0.9969, 0.3256, 0.0656], ["Se", 0.6626, 0.9911, 0.002], ["Se", 0.6656, 0.9936, 0.1268], ["O", 0.9914, 0.8351, 0.7325], ["O", 0.6873, 0.008, 0.6221], ["O", 0.1415, 0.2012, 0.234], ["O", 0.2311, 0.4945, 0.7714], ["O", 0.8644, 0.2915, 0.5991], ["O", 0.1718, 0.5702, 0.6014], ["O", 0.2817, 0.5175, 0.288], ["O", 0.701, 0.2964, 0.4014], ["Y", 0.6282, 0.3519, 0.6962], ["O", 0.2773, 0.8872, 0.6257], ["O", 0.0249, 0.5921, 0.3352], ["Mg", 0.5672, 0.3786, 0.8226], ["O", 0.6757, 0.3391, 0.3012], ["Y", 0.6949, 0.4568, 0.4454], ["Mg", 0.3947, 0.3507, 0.5317], ["O", 0.3213, 0.6744, 0.861], ["Y", 0.9717, 0.5069, 0.6334], ["O", 0.945, 0.1228, 0.684], ["Mg", 0.9704, 0.2762, 0.8529], ["Y", 0.2933, 0.0867, 0.5879], ["O", 0.7364, 0.843, 0.7191], ["Mg", 0.0346, 0.2532, 0.3873], ["Mg", 0.0207, 0.5571, 0.7465], ["Mg", 0.1407, 0.8601, 0.6783], ["O", 0.9823, 0.6526, 0.5699], ["O", 0.8387, 0.9575, 0.2779], ["Mg", 0.1187, 0.5788, 0.843], ["O", 0.1379, 0.2088, 0.3369], ["O", 0.5951, 0.4279, 0.5291], ["O", 0.8098, 0.4915, 0.743], ["O", 0.0462, 0.8141, 0.2435], ["O", 0.37, 0.8877, 0.4838], ["Mg", 0.1433, 0.8741, 0.7797], ["Mg", 0.1948, 0.5607, 0.3421], ["Mg", 0.2379, 0.1775, 0.841], ["Y", 0.6783, 0.3023, 0.5634], ["Mg", 0.6651, 0.5029, 0.3087], ["O", 0.3558, 0.6226, 0.399], ["Mg", 0.1164, 0.143, 0.4891], ["O", 0.0139, 0.8819, 0.3406], ["O", 0.3831, 0.6072, 0.6776], ["Mg", 0.6673, 0.7979, 0.2591], ["O", 0.2513, 0.0229, 0.8272], ["Mg", 0.1218, 0.1882, 0.6461], ["Mg", 0.3628, 0.3284, 0.4093], ["O", 0.6342, 0.2455, 0.8216], ["O", 0.9552, 0.3766, 0.7038], ["Y", 0.5666, 0.6407, 0.3767], ["O", 0.2249, 0.2743, 0.7086], ["Y", 0.7782, 0.6715, 0.7458], ["O", 0.4661, 0.4124, 0.3389], ["O", 0.1092, 0.6704, 0.6867], ["O", 0.5358, 0.9533, 0.8061], ["O", 0.3067, 0.7622, 0.3243], ["O", 0.0634, 0.9938, 0.4388], ["Y", 0.3981, 0.833, 0.4016], ["O", 0.4458, 0.1922, 0.6538], ["O", 0.1921, 0.8234, 0.4018], ["Mg", 0.9494, 0.5484, 0.5083], ["Mg", 0.159, 0.0608, 0.3662], ["O", 0.4618, 0.2854, 0.7558], ["Y", 0.5356, 0.9362, 0.5352], ["Y", 0.5998, 0.785, 0.6473], ["Mg", 0.776, 0.2213, 0.4533], ["Y", 0.3261, 0.5125, 0.6008], ["O", 0.6657, 0.1682, 0.7088], ["Mg", 0.8995, 0.8209, 0.281], ["Mg", 0.8031, 0.3216, 0.774], ["Mg", 0.9897, 0.14, 0.282], ["Mg", 0.6924, 0.5848, 0.6226], ["O", 0.4816, 0.8619, 0.7043], ["O", 0.8325, 0.157, 0.7934], ["O", 0.9575, 0.0526, 0.5376], ["O", 0.8083, 0.7669, 0.4982], ["O", 0.9104, 0.6128, 0.4467], ["Mg", 0.6834, 0.1109, 0.8445], ["O", 0.8179, 0.7848, 0.6284], ["Mg", 0.4062, 0.7133, 0.282], ["O", 0.6104, 0.5413, 0.6929], ["O", 0.429, 0.7837, 0.5942], ["Y", 0.9508, 0.8426, 0.5618], ["O", 0.2707, 0.2936, 0.5973], ["Y", 0.4383, 0.0818, 0.7884], ["O", 0.7431, 0.445, 0.6272], ["O", 0.8574, 0.1269, 0.4175], ["Mg", 0.8328, 0.2059, 0.665], ["Mg", 0.0658, 0.6206, 0.4153], ["Y", 0.9065, 0.7836, 0.4104], ["O", 0.5112, 0.4923, 0.4424], ["O", 0.5837, 0.8132, 0.4842], ["O", 0.9766, 0.4252, 0.808], ["O", 0.1135, 0.4378, 0.8906], ["O", 0.5578, 0.0194, 0.3685], ["O", 0.1617, 0.7141, 0.7916], ["Y", 0.517, 0.1808, 0.3484], ["O", 0.1232, 0.2525, 0.827], ["O", 0.1838, 0.2923, 0.4397], ["O", 0.1105, 0.0087, 0.6423], ["Y", 0.2978, 0.3459, 0.2879], ["O", 0.8957, 0.2155, 0.32], ["O", 0.7323, 0.5898, 0.3758], ["Y", 0.0571, 0.2892, 0.7496], ["Y", 0.2565, 0.9915, 0.4624], ["O", 0.7505, 0.8445, 0.3986], ["O", 0.291, 0.9847, 0.7274], ["O", 0.555, 0.618, 0.5933], ["O", 0.3519, 0.1524, 0.401], ["Y", 0.3107, 0.4685, 0.8454], ["Y", 0.7375, 0.9973, 0.3486], ["Y", 0.3704, 0.7276, 0.7728], ["O", 0.0638, 0.4396, 0.3963], ["O", 0.3559, 0.5005, 0.5212], ["Mg", 0.312, 0.1615, 0.7066], ["O", 0.6816, 0.5776, 0.8181], ["O", 0.7191, 0.6637, 0.2693], ["Y", 0.8606, 0.3791, 0.3397], ["O", 0.5705, 0.7871, 0.3221], ["O", 0.5178, 0.7963, 0.2241], ["O", 0.4005, 0.3453, 0.8567], ["Y", 0.4075, 0.4742, 0.7286], ["Mg", 0.9224, 0.9301, 0.6826], ["O", 0.2958, 0.1697, 0.5098], ["O", 0.7331, 0.0945, 0.5103], ["O", 0.8147, 0.1646, 0.8972], ["O", 0.2999, 0.0594, 0.3059], ["O", 0.1585, 0.911, 0.5364], ["Mg", 0.842, 0.1217, 0.5704], ["O", 0.1332, 0.6055, 0.4863], ["O", 0.5005, 0.0975, 0.5696], ["Y", 0.2126, 0.7516, 0.5525], ["Y", 0.4918, 0.0193, 0.651], ["O", 0.4801, 0.6166, 0.7928], ["Y", 0.6883, 0.993, 0.7444], ["Y", 0.5832, 0.6334, 0.5113], ["Y", 0.1489, 0.8063, 0.3156], ["O", 0.7986, 0.3706, 0.4967], ["Y", 0.8015, 0.958, 0.4717], ["Mg", 0.2886, 0.7167, 0.6552], ["Y", 0.2312, 0.4962, 0.4593], ["H", 0.1299, 0.1621, 0.2014], ["H", 0.5014, 0.8288, 0.1936], ["H", 0.0221, 0.7548, 0.2151], ["H", 0.2746, 0.0575, 0.2713], ["H", 0.3784, 0.7601, 0.8767], ["H", 0.6133, 0.6069, 0.8191], ["H", 0.8082, 0.2032, 0.9282], ["H", 0.1298, 0.4595, 0.9256]]}, "definitions": "The barrier for holes is the channel's valence edge less the insulator's, and that for electrons is the insulator's conduction edge less the channel's. By our own rule, the glass's valence edge passes over one filled level for every 20 anions, which in oxides usually puts it 0.2 to 0.7 eV under the highest, and with nitrogen can put it further. Its conduction edge passes over up to as many empty levels that are spread over fewer than ten atoms.", "run_times": ["r²SCAN and HSE06 on the channel in our DFT code, 2 runs (3 to 12 atoms): 24 to 45 s each on 16 vCPUs (AMD EPYC, Intel Xeon).", "melt, quench and vibrations of the glass with PET-MAD, 6 runs (108 atoms): 1,428 to 1,977 s each on 4 vCPUs (AMD EPYC).", "r²SCAN relaxation of the glass in our DFT code, 6 runs (108 atoms): 84 to 479 s each on 16 vCPUs (AMD EPYC, Intel Xeon).", "levels of the glass in our DFT code, once with HSE06 and twice with dielectric-dependent PBE0, 6 runs (108 atoms): 195 to 563 s each on 16 vCPUs (AMD EPYC, Intel Xeon).", "melt and quench of the film with PET-MAD, 16 runs (147 atoms): 1,345 to 2,905 s each on 4 vCPUs (AMD EPYC, Intel Xeon).", "relaxation of the sheet on the film with PET-MAD and D3, 16 runs (183 atoms): 555 to 850 s each on 4 vCPUs (AMD EPYC).", "r²SCAN+rVV10 relaxation of the stack in our DFT code, 16 runs (183 atoms): 96 to 164 s each on 16 vCPUs (AMD EPYC, Intel Xeon)."]}